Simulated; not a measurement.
{"formula": "Mg2FeV3O11", "space_group": "P-1", "property": "electric field gradients and quadrupole couplings", "method": {"name": "r²SCAN+U (U = 2.5 eV on Fe and 1 eV on V)", "program": "dft", "known_error": "In our tests on 74 crystals, none a known magnet or with a U, 83 quadrupole couplings lay typically 10% from the measured ones, but small ones can be far off, and in four salts with nearly degenerate d orbitals Fe's Mössbauer splittings were mostly 1.6 to 3 times too large."}, "notes": ["The gradients are for atoms at rest. Vzz is the tensor's principal value of largest size. A coupling is the size of eQVzz/h, for the isotope's tabulated quadrupole moment Q (Stone, IAEA, INDC(NDS)-0833, 2021). A site's number counts its element's sites in the structure's order.", "The gradients are those of the magnetic state, whose order, uneven filling of the orbitals or slight distortion can give a site a gradient or an asymmetry that the structure's symmetry forbids. Where it makes a site's atoms differ, the largest is given. An NQR line leaves out the hyperfine field of that order, which would split it.", "The remaining notes are on the crystal's structure and ground state.", "In our tests on oxides, the gap in r²SCAN with a U missed measured ones by 0.5 eV on average, and was about as often too wide as too narrow.", "r²SCAN+U can choose the wrong magnetic order, or give one to a crystal that really has none."], "caution": "Some of these results are doubtful; see the notes after them.", "structure": {"cell": {"a": 6.415, "b": 6.788, "c": 10.089, "alpha": 97.62, "beta": 103.17, "gamma": 101.53}, "sites": [["Mg", "2i", 0.1703, 0.3765, 0.3368], ["Mg", "2i", 0.3054, 0.327, 0.9962], ["Fe", "2i", 0.2438, 0.9961, 0.7279], ["V", "2i", 0.2667, 0.8299, 0.0325], ["V", "2i", 0.3016, 0.9265, 0.3747], ["V", "2i", 0.3324, 0.5091, 0.7039], ["O", "2i", 0.0069, 0.7341, 0.0164], ["O", "2i", 0.0961, 0.0566, 0.3327], ["O", "2i", 0.1657, 0.6901, 0.71], ["O", "2i", 0.1894, 0.6842, 0.3468], ["O", "2i", 0.2604, 0.2918, 0.7734], ["O", "2i", 0.2874, 0.019, 0.9319], ["O", "2i", 0.3054, 0.4263, 0.5392], ["O", "2i", 0.37, 0.9963, 0.5648], ["O", "2i", 0.3687, 0.6282, 0.9827], ["O", "2i", 0.3913, 0.3787, 0.2213], ["O", "2i", 0.3996, 0.9413, 0.2085]], "relaxed_in": "r²SCAN+U (U = 2.5 eV on Fe and 1 eV on V)", "starting_structure": "a calculated one from the Open Quantum Materials Database"}, "values": {"sites": {"Mg1": {"Vzz_1e21_V_per_m2": -0.77, "asymmetry": 0.51, "isotope": "25Mg", "quadrupole_coupling_size_MHz": 3.71, "highest_NQR_line_MHz": 1.06}, "Mg2": {"Vzz_1e21_V_per_m2": -1.75, "asymmetry": 0.72, "isotope": "25Mg", "quadrupole_coupling_size_MHz": 8.44, "highest_NQR_line_MHz": 2.34}, "Fe": {"Vzz_1e21_V_per_m2": 5.1, "asymmetry": 0.55}, "V1": {"Vzz_1e21_V_per_m2": -2.16, "asymmetry": 0.77, "Vzz_axis": "at 87° to its shortest bond (to O)", "isotope": "51V", "quadrupole_coupling_size_MHz": 2.72, "highest_NQR_line_MHz": 0.545}, "V2": {"Vzz_1e21_V_per_m2": 1.88, "asymmetry": 0.57, "Vzz_axis": "at 41° to its shortest bond (to O)", "isotope": "51V", "quadrupole_coupling_size_MHz": 2.36, "highest_NQR_line_MHz": 0.489}, "V3": {"Vzz_1e21_V_per_m2": -2.53, "asymmetry": 0.89, "Vzz_axis": "at 81° to its shortest bond (to O)", "isotope": "51V", "quadrupole_coupling_size_MHz": 3.19, "highest_NQR_line_MHz": 0.625}, "O1": {"Vzz_1e21_V_per_m2": -1.99, "asymmetry": 0.22, "isotope": "17O", "quadrupole_coupling_size_MHz": 1.23, "highest_NQR_line_MHz": 0.366}, "O2": {"Vzz_1e21_V_per_m2": 3.5, "asymmetry": 0.66, "isotope": "17O", "quadrupole_coupling_size_MHz": 2.17, "highest_NQR_line_MHz": 0.606}, "O3": {"Vzz_1e21_V_per_m2": -4.57, "asymmetry": 0.83, "isotope": "17O", "quadrupole_coupling_size_MHz": 2.83, "highest_NQR_line_MHz": 0.769}, "O4": {"Vzz_1e21_V_per_m2": -1.67, "asymmetry": 0.61, "isotope": "17O", "quadrupole_coupling_size_MHz": 1.03, "highest_NQR_line_MHz": 0.292}, "O5": {"Vzz_1e21_V_per_m2": 4.09, "asymmetry": 0.46, "isotope": "17O", "quadrupole_coupling_size_MHz": 2.53, "highest_NQR_line_MHz": 0.731}, "O6": {"Vzz_1e21_V_per_m2": -4.0, "asymmetry": 0.88, "isotope": "17O", "quadrupole_coupling_size_MHz": 2.47, "highest_NQR_line_MHz": 0.667}, "O7": {"Vzz_1e21_V_per_m2": 1.6, "asymmetry": 0.27, "isotope": "17O", "quadrupole_coupling_size_MHz": 0.991, "highest_NQR_line_MHz": 0.293}, "O8": {"Vzz_1e21_V_per_m2": -5.03, "asymmetry": 0.51, "isotope": "17O", "quadrupole_coupling_size_MHz": 3.12, "highest_NQR_line_MHz": 0.893}, "O9": {"Vzz_1e21_V_per_m2": -2.84, "asymmetry": 0.87, "isotope": "17O", "quadrupole_coupling_size_MHz": 1.76, "highest_NQR_line_MHz": 0.475}, "O10": {"Vzz_1e21_V_per_m2": 2.68, "asymmetry": 0.08, "isotope": "17O", "quadrupole_coupling_size_MHz": 1.66, "highest_NQR_line_MHz": 0.496}, "O11": {"Vzz_1e21_V_per_m2": -3.69, "asymmetry": 0.9, "isotope": "17O", "quadrupole_coupling_size_MHz": 2.28, "highest_NQR_line_MHz": 0.614}}}, "ground_state": {"method": "r²SCAN+U", "program": "dft", "energy_above_hull_meV_per_atom": 4, "magnetic_order": "antiferromagnetic"}, "notes_on_the_results": {"notes": ["By Löwdin's projections, V1's d orbitals hold 3.22 electrons, and dxy + dx²−y² − (dxz + dyz)/2 − dz² is −0.02, with z along the axis of Vzz; V2's d orbitals hold 3.17 electrons, and dxy + dx²−y² − (dxz + dyz)/2 − dz² is 0.00, with z along the axis of Vzz; V3's d orbitals hold 3.22 electrons, and dxy + dx²−y² − (dxz + dyz)/2 − dz² is +0.01, with z along the axis of Vzz. These counts move charge from anions to cations, so they compare only between sites with like neighbours, and to about 0.03 electron. A positive imbalance makes Vzz more positive, but uneven p orbitals, which aren't counted, often outweigh it.", "Where the asymmetry is near 1, Vzz's sign and axis say little."]}, "run_times": {"this_property": ["r²SCAN+U single point with electric field gradients (68 atoms, 60 k-points, spin-polarised): 6.0 min on 16 vCPUs (AMD EPYC).", "r²SCAN+U single point (68 atoms, 60 k-points, spin-polarised): 7.2 min on 16 vCPUs (AMD EPYC).", "Together these used 3.5 vCPU-hours."]}}